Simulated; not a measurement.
{"formula": "PtRuO4", "space_group": "Cmmm", "property": "magnetic ordering temperature, exchange couplings and magnons", "method": {"name": "r²SCAN linear response, with a classical Monte Carlo", "program": "The DFT code and UppASD 6.0.2"}, "notes": ["These values belong to the calculated collinear order, which may well not be the real one, and another order would have others.", "The spins are turned slightly, with all the electrons free to relax, and the energy is mapped on E = −Σ J e·e over pairs of unit vectors, so a positive J favours parallel spins.", "The Curie–Weiss temperature is much rougher than an ordering temperature, and can have the wrong sign where couplings compete.", "A coupling's neighbours are the number of such pairs that an atom of its first site has, on average.", "The values leave out spin–orbit coupling.", "The remaining notes are on the crystal's structure and ground state.", "The ground state's two gaps alone don't show whether spin–orbit coupling has inverted the bands.", "Without a U, r²SCAN can turn an insulating oxide or halide with moments into a metal.", "The magnetic orders were compared without spin–orbit coupling, which is strong on Ru, and can change which is lowest.", "r²SCAN can give a metal moments that are too large, or that the real one lacks, and can choose the wrong order."], "caution": "Some of these results are doubtful; see the notes after them.", "structure": {"cell": {"a": 6.388, "b": 6.422, "c": 3.136}, "sites": [["Pt", "2a", 0, 0, 0], ["Ru", "2c", 0.5, 0, 0.5], ["O", "4g", 0.3114, 0, 0], ["O", "4j", 0, 0.1944, 0.5]], "relaxed_in": "r²SCAN", "starting_structure": "a calculated one from the Open Quantum Materials Database"}, "values": {"neel_temperature_K": 178, "mean_field_temperature_K": 378, "curie_weiss_temperature_K": -308, "model_keeps_the_order": true, "magnon_bandwidth_meV": 140, "fastest_magnon_speed_km_per_s": 62, "slowest_magnon_speed_km_per_s": 3.3, "mean_spins_with_what_they_induce_μB": {"Ru": 1.65}, "chief_couplings": [{"pair": "Ru–Ru", "distance_Å": 3.14, "neighbours": 2, "spins": "opposed", "J_meV": -38.1}, {"pair": "Ru–Ru", "distance_Å": 4.53, "neighbours": 4, "spins": "opposed", "J_meV": -0.9}, {"pair": "Ru–Ru", "distance_Å": 5.51, "neighbours": 8, "spins": "parallel", "J_meV": 0.7}, {"pair": "Ru–Ru", "distance_Å": 6.27, "neighbours": 2, "spins": "parallel", "J_meV": 3.9}, {"pair": "Ru–Ru", "distance_Å": 6.39, "neighbours": 2, "spins": "parallel", "J_meV": -3.4}, {"pair": "Ru–Ru", "distance_Å": 6.42, "neighbours": 2, "spins": "parallel", "J_meV": 2.1}]}, "ground_state": {"method": "r²SCAN", "program": "dft", "energy_above_hull_meV_per_atom": 7, "magnetic_order": "antiferromagnetic"}, "notes_on_the_results": {"notes": ["In this calculation it is an insulator, with a gap of 0.12 eV. That is judged on a k-mesh, between whose points so narrow a gap may close.", "All of one atom's couplings add up to: Ru +97.8 meV. In such a sum each counts as positive where it favours this order. The model fades them out between 7 and 14 Å, and each sum is of the faded ones, though the chief couplings are given whole. In the model, parallel spins lie 89 meV per spin above this order, with the structure held.", "In the model this order is stable against every small turn, so no spiral, canting or other order lies lower.", "In one direction its order has next to no stiffness, since its layers or chains are hardly coupled or since couplings cancel, and a lone layer or chain of such spins never quite orders. So the Monte Carlo's figure is only an estimate: the temperature at which the order spreads across the finite sample that was simulated, or across one of its layers. Whether and where the real crystal orders would depend on its anisotropy and on quantum fluctuations, which are left out.", "The magnons are from linear spin-wave theory without anisotropy. The highest magnons lie above this calculation's gap of about 0.12 eV, though the theory assumes that they lie far below the electrons' own excitations. So their bandwidth may be far too high.", "The response is on a k-mesh of 216 points, with a smearing of 0.05 eV. The DFT code warned that this smearing is too wide for a gap on that mesh, so the couplings may be far from those at 0 K.", "The remaining notes are on the crystal's structure and ground state.", "The crystal's relaxation began in space group P2/m with 6 atoms in the primitive cell, and ended within 0.03 Å of the higher symmetry of space group Cmmm.", "The crystal lies 7 meV per atom above another structure of this formula, one from Alexandria in space group I4_1md."]}, "run_times": {"this_property": ["r²SCAN single point (12 atoms, 108 k-points, spin-polarised, light settings): 14 s on 4 vCPUs (Intel Xeon).", "r²SCAN single point with exchange couplings (12 atoms, 6×6×6 k-mesh, spin-polarised): 5.8 min on 16 vCPUs (Intel Xeon).", "UppASD, classical Heisenberg Monte Carlo temperature scan with the model's ground state and spin waves (2 spins and 180 couplings per cell, supercells of some thousands of spins): 4.6 min on 2 vCPUs (AMD EPYC).", "Together these used 1.7 vCPU-hours."]}}